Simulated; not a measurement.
{"formula": "C14H15Br2NO", "space_group": "P-1", "property": "Bader charges", "method": {"name": "r²SCAN+rVV10, with Bader's analysis of the density", "program": "our DFT code", "known_error": "In our tests on over 100 crystals, our DFT code's and VASP's mean charges of an element differed by 0.01 e in the median, and by about 0.3 e at most, in perchlorates, where our DFT code's match a calculation with all the electrons."}, "notes": ["Sites are numbered by element in the order of the structure's list, and are given only where an element's atoms differ by 0.05 e or more.", "A Bader charge is not an oxidation state: in a salt it's usually smaller, and in an alloy it also counts how the atoms share the space.", "Our own script averages the atoms' charges, and gives any maximum of the density on a bond between two like atoms of a non-metal or metalloid to those atoms.", "The remaining notes are on the crystal's structure and ground state.", "In a crystal of molecules, the gap in r²SCAN+rVV10 was typically 35 to 45% narrower than by G₀W₀ in our tests."], "structure": {"cell": {"a": 5.501, "b": 8.421, "c": 14.466, "alpha": 89.22, "beta": 85.65, "gamma": 74.1}, "sites": [["C", "2i", 0.0116, 0.4674, 0.3424], ["C", "2i", 0.0125, 0.3077, 0.7816], ["C", "2i", 0.0391, 0.6428, 0.3184], ["C", "2i", 0.0611, 0.2327, 0.9699], ["C", "2i", 0.1156, 0.0859, 0.5912], ["C", "2i", 0.1626, 0.6614, 0.0559], ["C", "2i", 0.1795, 0.6259, 0.1495], ["C", "2i", 0.1923, 0.9643, 0.6698], ["C", "2i", 0.2281, 0.5026, 0.592], ["C", "2i", 0.2394, 0.2032, 0.8114], ["C", "2i", 0.2605, 0.1667, 0.9054], ["C", "2i", 0.2828, 0.3255, 0.56], ["C", "2i", 0.4493, 0.9583, 0.7047], ["C", "2i", 0.4669, 0.1215, 0.7471], ["H", "2i", -0.0016, 0.6003, 0.7202], ["H", "2i", 0.0772, 0.9083, 0.4263], ["H", "2i", 0.0464, -0.0081, 0.7276], ["H", "2i", 0.1776, 0.3978, 0.3766], ["H", "2i", 0.1986, 0.8421, 0.6432], ["H", "2i", 0.2103, 0.5847, 0.5324], ["H", "2i", 0.2339, 0.646, 0.3267], ["H", "2i", 0.2459, 0.0446, 0.5302], ["H", "2i", 0.3175, 0.6086, 0.0053], ["H", "2i", 0.3922, 0.5171, 0.6258], ["H", "2i", 0.3671, 0.905, 0.2124], ["H", "2i", 0.436, 0.0858, 0.927], ["H", "2i", 0.4036, 0.0797, 0.3522], ["H", "2i", 0.491, 0.8627, 0.7578], ["H", "2i", 0.4996, 0.2053, 0.6927], ["O", "2i", 0.4457, 0.2558, 0.5], ["N", "2i", 0.1247, 0.2529, 0.6102], ["Br", "2i", 0.0921, 0.1772, 0.0971], ["Br", "2i", 0.4888, 0.4724, 0.1795]], "relaxed_in": "r²SCAN+rVV10", "starting_structure": "a measured one from the Crystallography Open Database"}, "values": {"mean_charges_e": {"C": 0.15, "H": 0.04, "O": -1.26, "N": -1.28, "Br": -0.09}, "charges_of_unlike_sites_e": {"C1": 0.0, "C2": 0.01, "C3": 0.4, "C4": -0.12, "C5": 0.35, "C6": 0.06, "C7": -0.12, "C8": 0.03, "C9": -0.02, "C10": 0.01, "C11": 0.02, "C12": 1.5, "C13": 0.02, "C14": 0.03, "H1": 0.02, "H2": 0.03, "H3": -0.01, "H4": 0.05, "H5": 0.03, "H6": 0.06, "H7": 0.03, "H8": 0.08, "H9": 0.1, "H10": 0.05, "H11": 0.01, "H12": 0.07, "H13": 0.02, "H14": 0.01, "H15": 0.01}, "mean_basin_volumes_Å3": {"C": 8.9, "H": 6.4, "O": 18.3, "N": 10.2, "Br": 34.6}}, "ground_state": {"method": "r²SCAN+rVV10", "program": "our DFT code", "energy_above_hull_meV_per_atom": 197, "magnetic_order": "none"}, "run_times": {"this_property": ["Our DFT code, r²SCAN+rVV10 single point with Bader charges (66 atoms, 80 k-points): 47 s on 16 vCPUs (Intel Xeon)."]}}